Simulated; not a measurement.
{"formula": "RbHgCl2F", "space_group": "P2_1/m", "property": "spin–orbit splittings at the band edges", "method": {"name": "r²SCAN with spin–orbit coupling", "program": "dft", "known_error": "In our tests on 11 semiconductors with no atom heavier than tellurium, r²SCAN's split-off energies were typically 5% under the measured ones (in Carrier and Wei, arXiv:cond-mat/0403409), while its gaps are usually too narrow, and its spin splittings have had only one test against measurement (Sakano et al., arXiv:1205.3005)."}, "notes": ["The bands, and so the gap, were made self-consistent with spin–orbit coupling, with no atom moved.", "The crystal has an inversion, which with time reversal keeps every level twofold, so no band's spins are split.", "Coordinates of k are in the reciprocal axes of the conventional cell.", "The remaining notes are on the crystal's structure and ground state.", "The gap of a halide in r²SCAN+rVV10 is typically 25 to 35% too narrow, by our tests."], "structure": {"cell": {"a": 7.023, "b": 4.565, "c": 7.913, "beta": 103.01}, "sites": [["Rb", "2e", 0.1206, 0.25, 0.3232], ["Hg", "2e", 0.3923, 0.25, 0.7916], ["Cl", "2e", 0.6179, 0.25, 0.396], ["Cl", "2e", 0.7224, 0.25, 0.9572], ["F", "2e", 0.0887, 0.25, 0.6909]], "relaxed_in": "r²SCAN+rVV10", "starting_structure": "a calculated one from the Alexandria database"}, "values": {"r²SCAN_gap_without_the_coupling_eV": 2.9, "r²SCAN_gap_with_the_coupling_eV": 2.88, "valence_top_at": "near k = (0.42, 0, 0)", "conduction_bottom_at": "Γ", "valence_spin_splitting_meV": 0, "valence_spin_splitting_coefficient_α_eV_Å": 0, "conduction_spin_splitting_meV": 0, "conduction_spin_splitting_coefficient_α_eV_Å": 0}, "ground_state": {"method": "r²SCAN+rVV10", "program": "dft", "energy_above_hull_meV_per_atom": 15, "magnetic_order": "none"}, "notes_on_the_results": {"notes": ["Without the coupling, neither edge is a threefold level that lies clear of the other bands, so no split-off energy is given."]}, "run_times": {"this_property": ["r²SCAN single point, 2 runs (10 atoms): 11 s (36 k-points) and 26 s (150 k-points) on 4 vCPUs (Intel Xeon).", "r²SCAN single point with band energies (10 atoms, 36 k-points, bands at 103 k-points): 6 s on 16 vCPUs (Intel Xeon).", "r²SCAN single point with band energies (10 atoms, 36 k-points, bands at 23 k-points): 12 s on 4 vCPUs (Intel Xeon).", "r²SCAN+SOC single point with band energies (10 atoms, 36 k-points, with a search for the band edges over many further k-points): 14 s on 16 vCPUs (AMD EPYC).", "Together these used 8.6 vCPU-minutes."]}}